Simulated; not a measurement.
{"material": "amorphous ScYO₃ on monolayer WSe₂", "family": "amorphous insulators on monolayer channels", "design": {"channel": "WSe2", "host": "Sc", "guest": "Y", "share": 0.5, "nitrogen": 0}, "what": "one periodic stack of amorphous ScYO₃ and monolayer WSe₂, with two interfaces", "formula": "Sc24W12Y24H8O76Se24", "method": "A stack is periodic, with one perfect trigonal prismatic sheet of 12 formula units between the two faces of a film of the insulator. The film was melted and quenched alone by the learned potential PET-MAD, with every mass set to 25 u, and four hydrogens on each face, which extra anions balance (two H₂O in an oxide). Restraints kept it within 21 Å, the anions apart, and each hydrogen on an anion near its face. That potential, with D3's dispersion, laid the sheet on the film and set the stack's height. Then r²SCAN+rVV10 relaxed its atoms for up to about eight steps at Γ, and r²SCAN at one other k-point lined up the sheet and the film's middle by the potentials at their atoms. The insulator's edges are medians over 6 cells of the glass alone, which PET-MAD quenched and r²SCAN relaxed. They are from PBE0 with 1/ε∞ of exact exchange, in one snapshot of PET-MAD's zero-point and 300 K vibrations. The sheet is cut from the 2H crystal, as r²SCAN+rVV10 relaxes that. Its edges are the free sheet's in HSE06, each moved as spin–orbit coupling moves r²SCAN's. The code is our DFT code, but for the crystal, the spin–orbit shifts and the glass's ε∞, which are VASP's.", "check_against_measurements": {"summary": "This method failed its check, against 20 barriers for holes by photoemission on MoS₂ and WS₂ of one or more layers. A change of insulator was 1.31 eV off (root mean square), where 0.5 was allowed and predicting no change gives 1.28. The values were 1.0 eV off, and the worst, one each of TiO₂ and ZnO, 2.5 eV. Three changes of channel on silica were 0.95 eV off, against 0.57. Six conduction edges by internal photoemission were from 0.4 eV too low to 1.4 eV too high. These figures are from before hydrogen was tethered to the anions in the melt. The channel's gap, which the barrier for electrons subtracts, is unchecked, as are the density, the permittivity and the bonds.", "properties": {}}, "caveats": ["The barriers rest on the dipoles of the film's faces, which the potential and the assumed amount of hydrogen set, and the standard errors leave that out. The potential feels no long-range field, and nothing keeps a film unpolarised. So a stack's barriers are for the film's middle, between faces whose own can differ by 2 eV. An insulator that is grown on a sheet may meet it quite differently, and its screening of the sheet's gap isn't included.", "A stack has a gap if r²SCAN gives it over 0.3 eV at its one k-point. The others are averaged in, and the mean is unsound if they are the majority.", "By our own rule, a cell is partly crystallised if its cations' strongest Bragg peak is over half a perfect crystal's. Glassy ones have 0.15 to 0.4 of it, and some lie between.", "The hybrid's gaps of these glasses can miss those of real films by about 2 eV either way. Silica's is 9.9 eV against a measured 8.9 (Afanas'ev and Stesmans, 2000).", "The quick quench leaves defects in some films, such as molecules of water, or silicon with under four anions."], "this_stack": {"electron_barrier_ev": 3.184, "hole_barrier_ev": 0.934, "r2scan_gap_at_one_k_point_ev": 1.757}, "mean_of_all_stacks": {"electron_barrier_ev": 2.62, "hole_barrier_ev": 1.496, "percent_with_a_gap": 100.0}, "partly_crystallised": false, "strongest_bragg_peak_of_the_cations": 0.279, "closest_pair_across_without_hydrogen": {"atoms": "Se–O", "angstrom": 2.96}, "hydrogens_on_no_anion": 0, "oxygens_with_two_or_more_hydrogens": 0, "quench_ps": 14.4, "structure_from_learned_potential": {"lattice_angstrom": [[11.424, 0.0, 0.0], [-5.712, 9.894, 0.0], [0.0, 0.0, 24.826]], "sites_fractional": [["W", 0.1657, 0.6629, 0.0695], ["Se", 0.8334, 0.3304, 0.0035], ["Se", 0.8323, 0.3276, 0.1366], ["W", 0.334, 0.999, 0.0691], ["Se", 0.9989, 0.6632, 0.0031], ["Se", 0.0013, 0.6645, 0.1374], ["W", 0.166, 0.1644, 0.0703], ["Se", 0.8313, 0.8276, 0.0037], ["Se", 0.8332, 0.8307, 0.1378], ["W", 0.3326, 0.4968, 0.071], ["Se", 1.0, 0.1637, 0.003], ["Se", 0.9989, 0.1632, 0.1372], ["W", 0.5016, 0.8295, 0.0693], ["Se", 0.1669, 0.4963, 0.0031], ["Se", 0.1653, 0.4974, 0.1373], ["W", 0.4995, 0.3308, 0.0712], ["Se", 0.1653, 0.9971, 0.0035], ["Se", 0.1665, 0.9967, 0.1362], ["W", 0.6654, 0.6633, 0.0714], ["Se", 0.3336, 0.3307, 0.0039], ["Se", 0.3312, 0.3293, 0.1379], ["W", 0.8336, 0.9963, 0.0698], ["Se", 0.4998, 0.6612, 0.0033], ["Se", 0.4985, 0.6638, 0.1381], ["W", 0.666, 0.1619, 0.0697], ["Se", 0.3337, 0.8303, 0.0026], ["Se", 0.3353, 0.8329, 0.134], ["W", 0.8344, 0.4975, 0.0709], ["Se", 0.5009, 0.1661, 0.003], ["Se", 0.4991, 0.1627, 0.1369], ["W", 0.9986, 0.8292, 0.0704], ["Se", 0.6668, 0.4971, 0.0044], ["Se", 0.6679, 0.4974, 0.1379], ["W", 0.0006, 0.3303, 0.0702], ["Se", 0.6676, 0.9966, 0.0024], ["Se", 0.6674, 0.9952, 0.1361], ["O", 0.743, 0.2213, 0.5868], ["O", 0.1711, 0.7315, 0.6277], ["O", 0.7972, 0.6249, 0.5185], ["O", 0.9469, 0.53, 0.5855], ["O", 0.1253, 0.3008, 0.5526], ["Y", 0.8025, 0.2529, 0.2655], ["Y", 0.6186, 0.5752, 0.5731], ["Y", 0.3151, 0.5051, 0.5083], ["Sc", 0.4192, 0.0441, 0.4255], ["Sc", 0.7487, 0.8923, 0.6099], ["Y", 0.349, 0.2745, 0.3951], ["O", 0.8863, 0.475, 0.6941], ["Y", 0.777, 0.0679, 0.3883], ["Sc", 0.8181, 0.8131, 0.4789], ["O", 0.625, 0.1222, 0.412], ["O", 0.6026, 0.3456, 0.5562], ["Y", 0.3081, 0.8823, 0.5536], ["O", 0.0252, 0.7884, 0.6959], ["O", 0.4023, 0.515, 0.5896], ["O", 0.098, 0.1208, 0.6722], ["O", 0.3028, 0.2093, 0.5929], ["Y", 0.7194, 0.5156, 0.2711], ["O", 0.6399, 0.2965, 0.2814], ["Sc", 0.6725, 0.4941, 0.4579], ["Sc", 0.4294, 0.7033, 0.6246], ["Y", 0.9337, 0.1918, 0.7227], ["Y", 0.258, 0.686, 0.414], ["Y", 0.1375, 0.9508, 0.3249], ["Sc", 0.2715, 0.5465, 0.7447], ["O", 0.7147, 0.8924, 0.8203], ["O", 0.1988, 0.787, 0.4748], ["O", 0.365, 0.7158, 0.5504], ["O", 0.4387, 0.4787, 0.3672], ["Y", 0.5998, 0.063, 0.6494], ["O", 0.264, 0.5493, 0.6651], ["O", 0.8214, 0.4239, 0.4581], ["Sc", 0.41, 0.2674, 0.5208], ["O", 0.6014, 0.0466, 0.2487], ["O", 0.0112, 0.3288, 0.6494], ["Sc", 0.8193, 0.9051, 0.2935], ["O", 0.1247, 0.4974, 0.4713], ["O", 0.4509, 0.1775, 0.3515], ["Y", 0.0763, 0.0444, 0.5807], ["O", 0.7362, 0.4958, 0.3613], ["O", 0.3873, 0.342, 0.6953], ["O", 0.4573, 0.8481, 0.696], ["O", 0.4986, 0.4335, 0.2525], ["O", 0.7116, 0.6703, 0.4234], ["Sc", 0.5539, 0.8444, 0.5075], ["O", 0.5835, 0.9076, 0.5938], ["O", 0.1599, 0.3443, 0.7495], ["O", 0.2205, 0.0385, 0.4028], ["Y", 0.9878, 0.6142, 0.4983], ["Y", 0.6183, 0.8295, 0.7371], ["O", 0.0173, 0.7369, 0.3143], ["Sc", 0.7496, 0.4, 0.6158], ["O", 0.4333, 0.6869, 0.4527], ["O", 0.8958, 0.3225, 0.7841], ["Sc", 0.056, 0.2007, 0.475], ["O", 0.027, 0.0109, 0.2604], ["O", 0.9313, 0.9235, 0.3556], ["O", 0.0083, 0.0083, 0.4918], ["Sc", 0.1318, 0.9304, 0.4682], ["O", 0.7065, 0.8997, 0.4469], ["O", 0.0653, 0.5524, 0.3757], ["O", 0.2759, 0.7115, 0.2482], ["Sc", 0.8897, 0.878, 0.821], ["O", 0.0214, 0.2257, 0.3953], ["O", 0.6018, 0.7094, 0.6545], ["Y", 0.0757, 0.578, 0.291], ["O", 0.5315, 0.2812, 0.4464], ["O", 0.8941, 0.0686, 0.5802], ["Y", 0.2598, 0.8534, 0.6996], ["O", 0.9705, 0.9529, 0.8886], ["Y", 0.446, 0.8729, 0.3017], ["O", 0.2593, 0.286, 0.4712], ["Sc", 0.8641, 0.7064, 0.3674], ["O", 0.1572, 0.6363, 0.7375], ["O", 0.5061, 0.478, 0.4969], ["O", 0.6044, 0.2688, 0.6718], ["O", 0.3062, 0.0654, 0.7236], ["O", 0.5036, 0.9901, 0.4985], ["O", 0.9589, 0.7346, 0.8179], ["O", 0.7041, 0.4742, 0.7625], ["O", 0.6839, 0.7779, 0.5404], ["O", 0.0869, 0.8515, 0.5547], ["O", 0.9107, 0.8595, 0.6205], ["O", 0.6444, 0.893, 0.3329], ["Sc", 0.6549, 0.2924, 0.3685], ["O", 0.3897, 0.0105, 0.6288], ["Sc", 0.943, 0.9162, 0.6994], ["Sc", 0.7406, 0.3254, 0.7383], ["O", 0.7344, 0.705, 0.3021], ["O", 0.8903, 0.4721, 0.2488], ["Y", 0.2312, 0.3498, 0.6355], ["O", 0.8284, 0.2857, 0.3528], ["O", 0.866, 0.1079, 0.2948], ["O", 0.12, 0.3908, 0.2853], ["O", 0.4696, 0.6164, 0.7565], ["Y", 0.4273, 0.2212, 0.2689], ["O", 0.7947, 0.755, 0.747], ["O", 0.8816, 0.2227, 0.4849], ["Y", 0.6763, 0.2139, 0.4999], ["O", 0.3212, 0.0652, 0.5021], ["Y", 0.3494, 0.4795, 0.2924], ["Sc", 0.9754, 0.7213, 0.6154], ["Sc", 0.0729, 0.5369, 0.66], ["O", 0.966, 0.7647, 0.4398], ["O", 0.737, 0.5631, 0.641], ["Y", 0.2138, 0.1825, 0.7491], ["Y", 0.5845, 0.5336, 0.7113], ["O", 0.3062, 0.987, 0.2619], ["O", 0.799, 0.9738, 0.688], ["Sc", 0.9322, 0.2518, 0.5735], ["Sc", 0.9651, 0.3846, 0.4181], ["Sc", 0.0604, 0.2104, 0.3149], ["O", 0.3743, 0.6668, 0.3353], ["Y", 0.5617, 0.7033, 0.3841], ["O", 0.0013, 0.0317, 0.771], ["O", 0.7179, 0.1399, 0.7233], ["Sc", 0.8905, 0.635, 0.7455], ["O", 0.2529, 0.2358, 0.3111], ["Sc", 0.4023, 0.184, 0.6576], ["O", 0.3513, 0.8894, 0.3736], ["H", 0.269, 0.7323, 0.2112], ["H", 0.0556, 0.0342, 0.2236], ["H", 0.5529, 0.0663, 0.2218], ["H", 0.2662, 0.9383, 0.2291], ["H", 0.0165, 0.7327, 0.8455], ["H", 0.9766, 0.4027, 0.7952], ["H", 0.7066, 0.948, 0.8472], ["H", 0.0278, 0.9854, 0.9195]]}, "structure_after_r2scan": {"lattice_angstrom": [[11.424, 0.0, 0.0], [-5.712, 9.894, 0.0], [0.0, 0.0, 24.826]], "sites_fractional": [["W", 0.1743, 0.6541, 0.0643], ["Se", 0.842, 0.3212, 0.998], ["Se", 0.8408, 0.3186, 0.1323], ["W", 0.3416, 0.9892, 0.0635], ["Se", 0.0068, 0.6529, 0.9973], ["Se", 0.0092, 0.655, 0.1326], ["W", 0.1744, 0.1543, 0.0644], ["Se", 0.839, 0.8178, 0.9975], ["Se", 0.8422, 0.8215, 0.1326], ["W", 0.3412, 0.4876, 0.0655], ["Se", 0.0081, 0.1547, 0.9971], ["Se", 0.0079, 0.1535, 0.132], ["W", 0.5099, 0.8208, 0.0639], ["Se", 0.175, 0.4871, 0.9977], ["Se", 0.1744, 0.4885, 0.1326], ["W", 0.5084, 0.3216, 0.0655], ["Se", 0.173, 0.9867, 0.9969], ["Se", 0.1743, 0.9869, 0.1311], ["W", 0.6742, 0.6537, 0.0661], ["Se", 0.3423, 0.3218, 0.9979], ["Se", 0.3399, 0.3196, 0.1326], ["W", 0.8421, 0.9868, 0.0641], ["Se", 0.5086, 0.6524, 0.9977], ["Se", 0.5073, 0.655, 0.1329], ["W", 0.6747, 0.1529, 0.0645], ["Se", 0.3419, 0.821, 0.9968], ["Se", 0.3439, 0.824, 0.1293], ["W", 0.8422, 0.4876, 0.0657], ["Se", 0.5094, 0.1565, 0.9973], ["Se", 0.5073, 0.1535, 0.1318], ["W", 0.0069, 0.8195, 0.0644], ["Se", 0.6755, 0.4881, 0.9986], ["Se", 0.6758, 0.4875, 0.1333], ["W", 0.0087, 0.3207, 0.0651], ["Se", 0.6761, 0.9876, 0.9965], ["Se", 0.6762, 0.9862, 0.1313], ["O", 0.7393, 0.2237, 0.5884], ["O", 0.1694, 0.7337, 0.6293], ["O", 0.7942, 0.6268, 0.5199], ["O", 0.9428, 0.5318, 0.5876], ["O", 0.1212, 0.3026, 0.554], ["Y", 0.7996, 0.2535, 0.2676], ["Y", 0.6158, 0.5774, 0.575], ["Y", 0.3118, 0.5082, 0.5106], ["Sc", 0.4152, 0.0444, 0.4281], ["Sc", 0.7455, 0.894, 0.612], ["Y", 0.3475, 0.2781, 0.3979], ["O", 0.8836, 0.4779, 0.6964], ["Y", 0.7747, 0.0705, 0.3911], ["Sc", 0.815, 0.815, 0.4807], ["O", 0.6214, 0.1231, 0.4133], ["O", 0.5969, 0.3488, 0.5597], ["Y", 0.3048, 0.8836, 0.5558], ["O", 0.0216, 0.7895, 0.6975], ["O", 0.3994, 0.5162, 0.5916], ["O", 0.0914, 0.1226, 0.6747], ["O", 0.2969, 0.2098, 0.5951], ["Y", 0.7183, 0.517, 0.2732], ["O", 0.6366, 0.296, 0.283], ["Sc", 0.6694, 0.4969, 0.4598], ["Sc", 0.4257, 0.7049, 0.627], ["Y", 0.9314, 0.1943, 0.7235], ["Y", 0.2545, 0.6888, 0.415], ["Y", 0.1397, 0.9512, 0.3278], ["Sc", 0.269, 0.5486, 0.7465], ["O", 0.7122, 0.8956, 0.8221], ["O", 0.1986, 0.7917, 0.4758], ["O", 0.3627, 0.7167, 0.5519], ["O", 0.44, 0.4824, 0.3687], ["Y", 0.5968, 0.0645, 0.6512], ["O", 0.2604, 0.5508, 0.667], ["O", 0.818, 0.4257, 0.4591], ["Sc", 0.4054, 0.2686, 0.5233], ["O", 0.603, 0.0462, 0.2458], ["O", 0.0077, 0.3312, 0.6508], ["Sc", 0.8211, 0.9086, 0.2964], ["O", 0.12, 0.5023, 0.4733], ["O", 0.4483, 0.1805, 0.3536], ["Y", 0.0721, 0.0459, 0.5827], ["O", 0.7343, 0.4976, 0.3621], ["O", 0.3836, 0.3429, 0.6968], ["O", 0.4541, 0.8484, 0.6971], ["O", 0.4973, 0.4363, 0.2514], ["O", 0.7104, 0.6727, 0.4243], ["Sc", 0.5503, 0.8456, 0.5095], ["O", 0.5799, 0.9091, 0.5952], ["O", 0.1571, 0.3463, 0.7505], ["O", 0.2199, 0.0417, 0.4054], ["Y", 0.9859, 0.6164, 0.5005], ["Y", 0.6157, 0.8311, 0.7386], ["O", 0.0183, 0.7379, 0.3163], ["Sc", 0.7458, 0.4019, 0.618], ["O", 0.429, 0.6885, 0.4537], ["O", 0.8956, 0.3267, 0.785], ["Sc", 0.0532, 0.2026, 0.477], ["O", 0.0273, 0.008, 0.2621], ["O", 0.9318, 0.9238, 0.3582], ["O", 0.0035, 0.0094, 0.4938], ["Sc", 0.1289, 0.9327, 0.4706], ["O", 0.703, 0.9007, 0.4484], ["O", 0.0662, 0.5513, 0.3754], ["O", 0.2718, 0.7221, 0.248], ["Sc", 0.8846, 0.8772, 0.8223], ["O", 0.0202, 0.2302, 0.397], ["O", 0.5985, 0.7113, 0.6565], ["Y", 0.0746, 0.5797, 0.2912], ["O", 0.5283, 0.2818, 0.4491], ["O", 0.891, 0.0712, 0.5828], ["Y", 0.2572, 0.8555, 0.7013], ["O", 0.9631, 0.9502, 0.8938], ["Y", 0.4468, 0.8763, 0.3029], ["O", 0.2565, 0.2884, 0.4734], ["Sc", 0.8643, 0.7089, 0.3692], ["O", 0.1548, 0.6385, 0.7395], ["O", 0.5032, 0.4806, 0.4983], ["O", 0.6023, 0.2706, 0.6742], ["O", 0.3017, 0.0669, 0.7246], ["O", 0.5008, 0.9922, 0.4998], ["O", 0.9542, 0.7355, 0.8199], ["O", 0.7003, 0.4755, 0.7644], ["O", 0.6807, 0.7798, 0.542], ["O", 0.0831, 0.8521, 0.5561], ["O", 0.9073, 0.8612, 0.6225], ["O", 0.6451, 0.8973, 0.3347], ["Sc", 0.653, 0.2942, 0.3706], ["O", 0.3872, 0.0123, 0.6306], ["Sc", 0.9409, 0.9184, 0.7014], ["Sc", 0.7378, 0.3266, 0.7402], ["O", 0.7369, 0.7084, 0.3021], ["O", 0.8874, 0.472, 0.2479], ["Y", 0.2272, 0.3515, 0.6374], ["O", 0.8259, 0.287, 0.354], ["O", 0.8678, 0.111, 0.2953], ["O", 0.1219, 0.3962, 0.2854], ["O", 0.4672, 0.6177, 0.7584], ["Y", 0.4245, 0.2248, 0.2722], ["O", 0.7917, 0.7576, 0.7493], ["O", 0.878, 0.2241, 0.4863], ["Y", 0.6734, 0.2163, 0.5017], ["O", 0.318, 0.0666, 0.5047], ["Y", 0.3502, 0.4822, 0.2944], ["Sc", 0.9712, 0.7231, 0.6173], ["Sc", 0.0699, 0.5391, 0.662], ["O", 0.9648, 0.7658, 0.4414], ["O", 0.7358, 0.5672, 0.6436], ["Y", 0.2115, 0.1851, 0.7504], ["Y", 0.5801, 0.5345, 0.713], ["O", 0.3072, 0.9956, 0.2614], ["O", 0.7959, 0.9747, 0.69], ["Sc", 0.9287, 0.2542, 0.5751], ["Sc", 0.9629, 0.3872, 0.4199], ["Sc", 0.0604, 0.2168, 0.317], ["O", 0.3749, 0.6713, 0.3347], ["Y", 0.5602, 0.7071, 0.3863], ["O", 0.0012, 0.0309, 0.7745], ["O", 0.7143, 0.1407, 0.7253], ["Sc", 0.886, 0.6358, 0.7469], ["O", 0.2526, 0.2419, 0.3134], ["Sc", 0.4006, 0.1864, 0.659], ["O", 0.3462, 0.892, 0.3731], ["H", 0.2619, 0.7514, 0.2129], ["H", 0.0543, 0.0338, 0.2254], ["H", 0.5485, 0.0666, 0.2223], ["H", 0.2611, 0.9424, 0.2302], ["H", 0.0102, 0.7316, 0.8477], ["H", 0.9767, 0.4106, 0.7928], ["H", 0.7089, 0.9576, 0.8473], ["H", 0.0502, 0.0254, 0.9026]]}, "definitions": "The barrier for holes is the channel's valence edge less the insulator's, and that for electrons is the insulator's conduction edge less the channel's. By our own rule, the glass's valence edge passes over one filled level for every 20 anions, which in oxides usually puts it 0.2 to 0.7 eV under the highest, and with nitrogen can put it further. Its conduction edge passes over up to as many empty levels that are spread over fewer than ten atoms.", "run_times": ["r²SCAN and HSE06 on the channel in our DFT code, 2 runs (3 to 12 atoms): 24 to 45 s each on 16 vCPUs (AMD EPYC, Intel Xeon).", "melt, quench and vibrations of the glass with PET-MAD, 6 runs (100 atoms): 1,968 to 2,043 s each on 4 vCPUs (AMD EPYC).", "r²SCAN relaxation of the glass in our DFT code, 6 runs (100 atoms): 74 to 296 s each on 16 vCPUs (AMD EPYC).", "levels of the glass in our DFT code, once with HSE06 and twice with dielectric-dependent PBE0, 6 runs (100 atoms): 212 to 437 s each on 16 vCPUs (AMD EPYC, Intel Xeon).", "melt and quench of the film with PET-MAD, 16 runs (132 atoms): 1,889 to 3,688 s each on 4 vCPUs (AMD EPYC).", "relaxation of the sheet on the film with PET-MAD and D3, 16 runs (168 atoms): 453 to 972 s each on 4 vCPUs (AMD EPYC).", "r²SCAN+rVV10 relaxation of the stack in our DFT code, 16 runs (168 atoms): 81 to 257 s each on 16 vCPUs (AMD EPYC, Intel Xeon)."]}